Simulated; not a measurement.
{"formula": "BiZnO3", "space_group": "R3", "property": "Pockels effect", "method": {"name": "r²SCAN perturbation theory for χ⁽²⁾, the Raman tensors, the Born charges and the vibrations at Γ, in a clamped cell at 0 K and at low optical frequency", "program": "The DFT code, with our own scripts for combining those by Veithen, Gonze and Ghosez's formula", "known_error": "In our tests on three crystals whose gaps in r²SCAN are under 1.5 eV, CdSe's r was 0.9 times the measured one, GaAs's 1.4 times, and CuCl's had the wrong sign."}, "notes": ["r is in Voigt's notation, with x along a and z along c. Symmetry gives the entries that aren't listed, and all change sign in the inverted crystal.", "Each largest value is over all polarisations of the light and directions of the field. The field's sense, which isn't given, is the one that makes r positive, and its parts' signs follow that.", "A field E changes the refractive index n by −n³rE/2.", "r²SCAN can make the gap of an oxide of Zn far too narrow and the electrons' response too large, as in our tests it made ZnO's d₃₃ three times what Zu et al. (arXiv:2304.14532) measured.", "Where a cation has a lone pair, as Pb, Bi and Sn can, r²SCAN can greatly overstate the polar distortion, as it did in PbTiO₃ and Sn₂P₂S₆.", "The tests that give the known error had no compound of Bi.", "The values leave out spin–orbit coupling.", "The remaining notes are on the crystal's structure and ground state.", "The gap of an oxide of Zn, Cd, In or tetravalent Sn in r²SCAN is often half the real one."], "caution": "The crystal's structure or ground state is in some doubt; see the notes after the results.", "structure": {"cell": {"a": 5.568, "c": 14.167}, "sites": [["Bi", "3a", 0, 0, 0], ["Bi", "3a", 0, 0, 0.2759], ["Zn", "3a", 0, 0, 0.4895], ["Zn", "3a", 0, 0, 0.771], ["O", "9b", 0.0138, 0.3126, 0.8756], ["O", "9b", 0.0292, 0.6181, 0.0458]], "relaxed_in": "r²SCAN", "starting_structure": "a calculated one from the Alexandria database"}, "values": {"largest_r_pm_per_V": 7.92, "largest_n3r_pm_per_V": 129, "largest_n3r_over_the_permittivity_along_the_field_pm_per_V": 4.45, "of_the_largest_r": {"light_polarised": "at θ = 52° from z and φ = 40° from x", "field": "at θ = 86° from z and φ = −104° from x", "electrons_part_pm_per_V": 2.75, "ions_part_pm_per_V": 5.16, "clamped_permittivity_along_the_field": 29.0, "vibrations_that_give_most": [{"frequency_cm-1": 244, "part_pm_per_V": 2.18, "kinetic_energy": "71% on O and 22% on Bi"}, {"frequency_cm-1": 207, "part_pm_per_V": 2.02, "kinetic_energy": "64% on O and 35% on Zn"}, {"frequency_cm-1": 118, "part_pm_per_V": 0.83, "kinetic_energy": "53% on Bi and 38% on Zn"}]}, "r_pm_per_V": {"r51": 4.93, "r41": -3.64, "r11": -2.87, "r33": -2.73, "r22": -1.29, "r13": 0.88}, "electrons_parts_pm_per_V": {"r51": 2.42, "r41": 0.0, "r11": -1.16, "r33": 0.99, "r22": -1.27, "r13": 2.13}, "ions_parts_pm_per_V": {"r51": 2.51, "r41": -3.64, "r11": -1.71, "r33": -3.71, "r22": -0.02, "r13": -1.25}, "refractive_indices_for_light_polarised": {"across c": 2.595, "along c": 2.435}}, "ground_state": {"method": "r²SCAN", "program": "dft", "energy_above_hull_meV_per_atom": 116, "magnetic_order": "none"}, "notes_on_the_results": {"notes": ["The electrons' response keeps r²SCAN's own gap, which is about 0.8 eV on its k-mesh, though a mesh can miss the band edges. The cell is clamped, as above its acoustic resonances, so the part that a piezoelectric strain adds is left out.", "The product n³r is largest for about the same light and field as r.", "The ratio of n³r to the clamped permittivity along the field is largest for about the same light and field as r.", "The remaining notes are on the crystal's structure and ground state.", "Another structure of this formula, one from the Materials Project in space group P2_1/c, lies 21 meV per atom below the crystal."]}, "run_times": {"this_property": ["r²SCAN DFPT Raman tensors and χ⁽²⁾ with their ground state (10 atoms, 4×4×4 k-mesh, 6×6×6 k-mesh for the density and further k-points of its own for the field's response): 83 s on 16 vCPUs (AMD EPYC).", "r²SCAN DFPT Γ-point phonons, permittivity and Born charges with their ground state (10 atoms, 6×6×6 k-mesh, further k-points of its own for the field's response): 31 s on 16 vCPUs (AMD EPYC).", "Together these used 30 vCPU-minutes."]}}